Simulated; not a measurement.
{"formula": "Mg2Ag5Sn", "space_group": "I4/mmm", "property": "orbital make-up of the electronic states", "method": {"name": "r²SCAN, with Löwdin's projections of the states", "program": "our DFT code", "known_error": "In our tests on 61 crystals, our DFT code and VASP agreed within 0.05 eV on a centre and 1 point on a share nine times in ten, but another choice of orbitals often changes a share by 10 to 60% of itself, and typically moves a centre by 0.1 eV, or by 0.3 for an early metal's d and 0.7 for a metal's p."}, "notes": ["Our DFT code projects the states on free atoms' orbitals, made orthogonal by Löwdin's method, and our own script averages over energy, so counts and shares are approximate.", "A shell's centre is the mean energy of the middle 80% of its filled states, over all its element's atoms, and its marks are the means around their 10% and 90% points. Its count includes its share of the bonds, so a formally empty shell has one too.", "Energies are from the Fermi level, and states are counted down to −12 eV, or −17 for Sn 5s and Sn 5p. A shell may have gaps between its marks, so its centre is a mean and needn't be a level. Weight in a distant band can pull a mark far out, and the centre too.", "Densities of states are of both spins, and are converged to about 5%, except beside narrow peaks and in dips. Those at the Fermi level are averaged over about 0.1 eV, so beside a steep edge they take in its tail.", "These states are calculated without spin–orbit coupling, which would split Sn 5p.", "The remaining notes are on the crystal's structure and ground state.", "r²SCAN puts grey tin, the reference for Sn, about 0.1 eV per atom too far below white tin, the metal (against the real difference in Mehl et al., arXiv:2010.07168). So a metal's formation energy can be about 0.1 eV too high for each Sn atom, as our fit to measured intermetallics also finds, with a wide scatter. That changes its energy above the hull only where elemental Sn is a competing phase."], "caution": "Some of these results are doubtful; see the notes after them.", "values": {"filled_shells": {"Ag 4d": {"electrons_per_atom": 9.9, "centre_eV": -5.24, "lower_mark_eV": -6.2, "upper_mark_eV": -4.1}, "Sn 5s": {"electrons_per_atom": 1.7, "centre_eV": -7.73, "lower_mark_eV": -9.6, "upper_mark_eV": -1.7}, "Sn 5p": {"electrons_per_atom": 3.5, "centre_eV": -3.64, "lower_mark_eV": -6.6, "upper_mark_eV": -0.8}}, "states_at_the_fermi_level_per_eV_per_atom": 0.28, "mean_states_per_eV_per_atom_in_ranges_from_the_fermi_level": {"−1.5 to 0 eV": 0.28, "−0.3 to 0 eV": 0.3, "0 to 0.3 eV": 0.29, "0 to 1.5 eV": 0.28}, "shares_at_the_fermi_level_percent": {"Sn 5p": 19, "Ag 4d": 8, "Sn 5s": 5, "the rest": 69}, "states_at_the_fermi_level_per_eV_per_atom_of_its_element": {"Ag 4d": 0.035, "Sn 5s": 0.099, "Sn 5p": 0.42}}, "structure": {"cell": {"a": 6.114, "c": 7.897}, "sites": [["Mg", "4c", 0, 0.5, 0], ["Ag", "2a", 0, 0, 0], ["Ag", "8f", 0.25, 0.25, 0.25], ["Sn", "2b", 0, 0, 0.5]], "relaxed_in": "r²SCAN", "starting_structure": "a calculated one from the Alexandria database"}, "ground_state": {"method": "r²SCAN", "program": "our DFT code", "energy_above_hull_meV_per_atom": 45, "magnetic_order": "none"}, "notes_on_the_results": {"notes": ["Within 1.5 eV of the Fermi level the density of states, per eV and atom and averaged over about 0.1 eV, is highest (0.35) at −1.00 eV. Within 1.5 eV of the Fermi level it is lowest (0.22) at −1.25 eV.", "The rest of the states lies in shells that aren't named, such as most elements' outer s, or in no orbital, as between the atoms. At the Fermi level it is so large that the named shells are a poor description. Most metals' empty p shells aren't projected on, so their neighbours' counts and shares take in part of that weight.", "The remaining notes are on the crystal's structure and ground state.", "Another structure of this formula, one from Alexandria in space group Pbam, lies 20 meV per atom below the crystal."]}, "run_times": {"this_property": ["Our DFT code, r²SCAN single point with density of states (8 atoms, 8×8×8 k-mesh, 15×15×15 k-mesh for the density of states): 24 s on 16 vCPUs (Intel Xeon)."]}}